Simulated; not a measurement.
{"series": "a proton's hop in amorphous InGa₃Zn₂O₈, towards the channel's middle, in a stack of amorphous Al₂O₃ on amorphous InGa₃Zn₂O₈, by its depth at interface 1, amorphous InGa₃Zn₂O₈ under amorphous Al₂O₃", "what_changes": "its depth, and with it the local bonds and strain, which differ from site to site", "about": "These values are gathered from the members' own records, and the series may have further members that aren't given here. A pair of members is compared in the methods that have both. The methods disagree on it if two put it in opposite orders, each by more than any stated margin, and it's otherwise too close to tell if one is within that margin. Signs are counted likewise. A percentage is null where the mean size is within the margin. Agreement between methods doesn't show that they're right.", "quantities": [{"quantity": "the barrier from the start, in eV", "methods_and_checks": ["Plane-wave PAW DFT, with waves that fade out about a cutoff of 510 eV and end at 561, the one k-point (¼, ¼, ¼) and 0.01 eV of Gaussian smearing. A learned potential proposed each route, and r²SCAN and HSE06 each relaxed its ends and its elastic band, unless a member's note says otherwise. The other hybrids are single points on HSE06's path, and the other functionals on r²SCAN's. Each member has its own lowest route, so the partner atoms can differ, as well as what the series changes. A route has a start and an end. Each is this route's own local minimum, with the reactants or the products side by side, and their lowest form can lie well under it. Against 10 measured activation energies of H₂'s reaction with dangling bonds and of the H's loss, with zero-point terms, HSE06 was 0.35 eV off on average (16% of their size). That missed our marks, but beat predicting no change between like cases. The others' mean misses were: HISS 0.36 eV (17%), r²SCAN 0.39 eV (18%). At the Si and Ge of a channel, its barriers counted from H₂ in the gas were on average 0.33 eV too low (21%), and its energies to free an H atom 0.48 eV too high (18%). Some of the measured barriers count from H₂ dissolved in the oxide, which could move that first error by 0.1 eV (6%) either way. Those are all in Si, SiGe, SiC or SiO₂, and no other material's, passivant's or step's energy was checked."], "members": [{"member": "at a depth of 0.3 Å (O216, which was bonded to one Al, one Ga and one Zn)", "HSE06": 0.32, "HISS": 0.36, "r²SCAN": 0.34}, {"member": "at a depth of 1.1 Å (O117, which was bonded to two Ga and one In)", "note": "In r²SCAN the program warned that an end may lie above its minimum, which would make the barrier from it too low.", "HSE06": 0.05, "HISS": 0.12, "r²SCAN": 0.03}, {"member": "at a depth of 2.4 Å (O253, which was bonded to two Ga and two Zn)", "note": "In r²SCAN the start lies under 0.03 eV below the top, and so is hardly a minimum.", "HSE06": 0.05, "HISS": 0.11, "r²SCAN": 0.02}, {"member": "at a depth of 4.0 Å (O266, which was bonded to two Ga and one In)", "note": "In r²SCAN another route's end, with the products placed otherwise, lies 0.43 eV under this one's, so the barrier from there is that much higher. The two paths differ in whether Ga34–O195, Zn42–O195 and Ga29–O104 change, so some of the functionals' spread may come from that.", "HSE06": 0.05, "HISS": 0.07, "r²SCAN": 0.03}, {"member": "at a depth of 6.3 Å (O224, which was bonded to two In, one Ga and one Zn)", "note": "The two paths differ in whether O82–Al149, Ga34–O135, O82–Al176 and Zn60–O81 change, so some of the functionals' spread may come from that.", "HSE06": 0.75, "HISS": 0.83, "r²SCAN": 0.73}], "agreement": {"margin": 0.05, "all methods": {"on_each_member's_sign": {"agree": 2, "disagree": 0, "too_close_to_tell": 3}, "on_each_pair's_order": {"agree": 7, "disagree": 0, "too_close_to_tell": 3}}, "HISS against HSE06": {"on_each_member's_sign": {"agree": 2, "disagree": 0, "too_close_to_tell": 3}, "on_each_pair's_order": {"agree": 7, "disagree": 0, "too_close_to_tell": 3}, "mean_difference": 0.054, "mean_absolute_difference_as_percent_of_the_mean_size": 22.1, "mean_absolute_difference_in_changes_between_members_as_percent_of_their_mean_size": 9.0}, "r²SCAN against HSE06": {"on_each_member's_sign": {"agree": 2, "disagree": 0, "too_close_to_tell": 3}, "on_each_pair's_order": {"agree": 7, "disagree": 0, "too_close_to_tell": 3}, "mean_difference": -0.014, "mean_absolute_difference_as_percent_of_the_mean_size": 9.0, "mean_absolute_difference_in_changes_between_members_as_percent_of_their_mean_size": 6.0}}}, {"quantity": "the reverse barrier, in eV", "methods_and_checks": ["Plane-wave PAW DFT, with waves that fade out about a cutoff of 510 eV and end at 561, the one k-point (¼, ¼, ¼) and 0.01 eV of Gaussian smearing. A learned potential proposed each route, and r²SCAN and HSE06 each relaxed its ends and its elastic band, unless a member's note says otherwise. The other hybrids are single points on HSE06's path, and the other functionals on r²SCAN's. Each member has its own lowest route, so the partner atoms can differ, as well as what the series changes. A route has a start and an end. Each is this route's own local minimum, with the reactants or the products side by side, and their lowest form can lie well under it. Against 10 measured activation energies of H₂'s reaction with dangling bonds and of the H's loss, with zero-point terms, HSE06 was 0.35 eV off on average (16% of their size). That missed our marks, but beat predicting no change between like cases. The others' mean misses were: HISS 0.36 eV (17%), r²SCAN 0.39 eV (18%). At the Si and Ge of a channel, its barriers counted from H₂ in the gas were on average 0.33 eV too low (21%), and its energies to free an H atom 0.48 eV too high (18%). Some of the measured barriers count from H₂ dissolved in the oxide, which could move that first error by 0.1 eV (6%) either way. Those are all in Si, SiGe, SiC or SiO₂, and no other material's, passivant's or step's energy was checked."], "members": [{"member": "at a depth of 0.3 Å (O216, which was bonded to one Al, one Ga and one Zn)", "HSE06": 0.69, "HISS": 0.78, "r²SCAN": 0.68}, {"member": "at a depth of 1.1 Å (O117, which was bonded to two Ga and one In)", "note": "In r²SCAN the program warned that an end may lie above its minimum, which would make the barrier from it too low.", "HSE06": 0.05, "HISS": 0.06, "r²SCAN": 0.03}, {"member": "at a depth of 2.4 Å (O253, which was bonded to two Ga and two Zn)", "note": "In r²SCAN the start lies under 0.03 eV below the top, and so is hardly a minimum.", "HSE06": 0.18, "HISS": 0.24, "r²SCAN": 0.16}, {"member": "at a depth of 4.0 Å (O266, which was bonded to two Ga and one In)", "note": "In r²SCAN another route's end, with the products placed otherwise, lies 0.43 eV under this one's, so the barrier from there is that much higher. The two paths differ in whether Ga34–O195, Zn42–O195 and Ga29–O104 change, so some of the functionals' spread may come from that.", "HSE06": 0.53, "HISS": 0.67, "r²SCAN": 0.42}, {"member": "at a depth of 6.3 Å (O224, which was bonded to two In, one Ga and one Zn)", "note": "The two paths differ in whether O82–Al149, Ga34–O135, O82–Al176 and Zn60–O81 change, so some of the functionals' spread may come from that.", "HSE06": 0.58, "HISS": 0.72, "r²SCAN": 0.54}], "agreement": {"margin": 0.05, "all methods": {"on_each_member's_sign": {"agree": 4, "disagree": 0, "too_close_to_tell": 1}, "on_each_pair's_order": {"agree": 9, "disagree": 0, "too_close_to_tell": 1}}, "HISS against HSE06": {"on_each_member's_sign": {"agree": 4, "disagree": 0, "too_close_to_tell": 1}, "on_each_pair's_order": {"agree": 9, "disagree": 0, "too_close_to_tell": 1}, "mean_difference": 0.088, "mean_absolute_difference_as_percent_of_the_mean_size": 21.7, "mean_absolute_difference_in_changes_between_members_as_percent_of_their_mean_size": 20.2}, "r²SCAN against HSE06": {"on_each_member's_sign": {"agree": 4, "disagree": 0, "too_close_to_tell": 1}, "on_each_pair's_order": {"agree": 9, "disagree": 0, "too_close_to_tell": 1}, "mean_difference": -0.04, "mean_absolute_difference_as_percent_of_the_mean_size": 9.9, "mean_absolute_difference_in_changes_between_members_as_percent_of_their_mean_size": 13.1}}}, {"quantity": "the reaction energy, in eV", "methods_and_checks": ["Plane-wave PAW DFT, with waves that fade out about a cutoff of 510 eV and end at 561, the one k-point (¼, ¼, ¼) and 0.01 eV of Gaussian smearing. A learned potential proposed each route, and r²SCAN and HSE06 each relaxed its ends and its elastic band, unless a member's note says otherwise. The other hybrids are single points on HSE06's path, and the other functionals on r²SCAN's. Each member has its own lowest route, so the partner atoms can differ, as well as what the series changes. A route has a start and an end. Each is this route's own local minimum, with the reactants or the products side by side, and their lowest form can lie well under it. Against 10 measured activation energies of H₂'s reaction with dangling bonds and of the H's loss, with zero-point terms, HSE06 was 0.35 eV off on average (16% of their size). That missed our marks, but beat predicting no change between like cases. The others' mean misses were: HISS 0.36 eV (17%), r²SCAN 0.39 eV (18%). At the Si and Ge of a channel, its barriers counted from H₂ in the gas were on average 0.33 eV too low (21%), and its energies to free an H atom 0.48 eV too high (18%). Some of the measured barriers count from H₂ dissolved in the oxide, which could move that first error by 0.1 eV (6%) either way. Those are all in Si, SiGe, SiC or SiO₂, and no other material's, passivant's or step's energy was checked."], "members": [{"member": "at a depth of 0.3 Å (O216, which was bonded to one Al, one Ga and one Zn)", "HSE06": -0.37, "HISS": -0.41, "r²SCAN": -0.34}, {"member": "at a depth of 1.1 Å (O117, which was bonded to two Ga and one In)", "note": "In r²SCAN the program warned that an end may lie above its minimum, which would make the barrier from it too low.", "HSE06": 0.0, "HISS": 0.06, "r²SCAN": 0.0}, {"member": "at a depth of 2.4 Å (O253, which was bonded to two Ga and two Zn)", "note": "In r²SCAN the start lies under 0.03 eV below the top, and so is hardly a minimum.", "HSE06": -0.13, "HISS": -0.13, "r²SCAN": -0.14}, {"member": "at a depth of 4.0 Å (O266, which was bonded to two Ga and one In)", "note": "In r²SCAN another route's end, with the products placed otherwise, lies 0.43 eV under this one's, so the barrier from there is that much higher. The two paths differ in whether Ga34–O195, Zn42–O195 and Ga29–O104 change, so some of the functionals' spread may come from that.", "HSE06": -0.48, "HISS": -0.61, "r²SCAN": -0.38}, {"member": "at a depth of 6.3 Å (O224, which was bonded to two In, one Ga and one Zn)", "note": "The two paths differ in whether O82–Al149, Ga34–O135, O82–Al176 and Zn60–O81 change, so some of the functionals' spread may come from that.", "HSE06": 0.17, "HISS": 0.11, "r²SCAN": 0.19}], "agreement": {"margin": 0.05, "all methods": {"on_each_member's_sign": {"agree": 4, "disagree": 0, "too_close_to_tell": 1}, "on_each_pair's_order": {"agree": 8, "disagree": 0, "too_close_to_tell": 2}}, "HISS against HSE06": {"on_each_member's_sign": {"agree": 4, "disagree": 0, "too_close_to_tell": 1}, "on_each_pair's_order": {"agree": 9, "disagree": 0, "too_close_to_tell": 1}, "mean_difference": -0.034, "mean_absolute_difference_as_percent_of_the_mean_size": 25.2, "mean_absolute_difference_in_changes_between_members_as_percent_of_their_mean_size": 26.3}, "r²SCAN against HSE06": {"on_each_member's_sign": {"agree": 4, "disagree": 0, "too_close_to_tell": 1}, "on_each_pair's_order": {"agree": 9, "disagree": 0, "too_close_to_tell": 1}, "mean_difference": 0.028, "mean_absolute_difference_as_percent_of_the_mean_size": 13.9, "mean_absolute_difference_in_changes_between_members_as_percent_of_their_mean_size": 15.0}}}]}